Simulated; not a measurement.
{"material": "amorphous SiO₂/largely crystalline HfO₂ with an oxide layer of 50% Rb and 50% Sr, at 10.9×10¹⁴ cations/cm²", "family": "thinner and thicker dipole layers between amorphous silica and largely crystalline hafnia", "design": {"dopant": "Rb", "codopant": "Sr", "share": 50, "cations": 12}, "added_cations_1e14_per_cm2": {"Rb": 5.44, "Sr": 5.44}, "method": "Learned potentials made this structure. NEP89 quenched the two films, and PET-MAD relaxed them, and then, with every mass set to 25 u, melted the middle of the stack at 5000 K, held it at 3200 K for 4.5 ps, cooled it to 1400 K in 9 ps and then to 100 K, and relaxed it. r²SCAN at 500 eV (PAW, Γ point, dipole correction) then relaxed it for up to 12 steps, towards 0.12 eV/Å. Atoms tagged 0 stayed where the potentials put them, and those tagged 2 moved as one body. The undoped stacks' and crystalline oxides' values were calculated beforehand in the DFT code, with the same PAW files. A threshold shift is the vacuum step of a blank, which is the same stack with a layer of HfO₂, less this stack's. The blank's layer has as many cations as this one. What HSE06 adds to the blank is taken from a blank with eight. No cell was tested for whether bonds still join the silica to the hafnia.", "check_against_measurements": "At this dose the method failed its check. With La, Al and Y, mean shifts from the blank were 0.37 V off, where predicting no shift gives 0.29, though the three came out in the measured order. From the stack with no layer, which wasn't the check's zero, they were 0.20 V off. The measured values were interpolated or scaled from other doses, and the other elements and quantities are unchecked at this one. No measured shift was compared for Rb. Measured with Sr alone, in other stacks: the most negative of five caps of unknown dose (Kirsch et al., Applied Physics Letters, 2008), whose shifts were 0.25 to 0.6 V in size (Sivasubramani et al., VLSI Symposium 2007).", "limits": "There is no silicon channel, gate metal or fixed charge, and the layer was put at the interface by hand. The potentials have no explicit long-range electrostatics. PET-MAD's energies favour large dipoles more than r²SCAN's do, so it probably exaggerates differences between layers. The slab's free faces can set its gap. The melt's height is fixed by an assumed volume for each oxide, which the added thickness mostly repeats.", "note": "This is one small glass. Its step scatters from glass to glass by 0.6 to 1.2 V, depending on the layer, so only the mean of many is a prediction. A state's shares are as the DFT code divides it among the atoms, and another division would give other shares.", "zero_of_the_shifts": "The blank only adds HfO₂ to HfO₂, which should shift nothing, yet its vacuum step lies 0.41 ± 0.05 V from that of the stack with no layer, for an unknown cause. So the zero of these shifts is unsure by about that much, and those from the blank were mostly more negative than the measured ones.", "threshold_shift_of_all_cells_V": {"mean": -2.36, "standard_error": 0.113, "cells": 120, "mean_from_the_stack_with_no_layer": -1.944}, "r2SCAN": {"vacuum_step_hafnia_less_silica_eV": 3.434, "slab_gap_eV": 0.312, "highest_filled_state_shares": {"O": 0.95, "Si": 0.0, "Hf": 0.04, "Sr": 0.0, "Rb": 0.0}, "lowest_empty_state_shares": {"O": 0.67, "Si": 0.21, "Hf": 0.0, "Sr": 0.0, "Rb": 0.11}, "threshold_shift_V": -6.225, "largest_force_left_eV_per_angstrom": 0.046, "dopants": {"Rb": {"effective_coordination_number": 4.53, "oxygen_bond_angstrom": 2.844, "share_of_its_oxygens_on_Si": 0.58, "share_of_its_oxygens_on_Hf": 0.38}, "Sr": {"effective_coordination_number": 5.49, "oxygen_bond_angstrom": 2.542, "share_of_its_oxygens_on_Si": 0.0, "share_of_its_oxygens_on_Hf": 0.96}}, "Si_O_Si_bridges": 48, "oxygens_on_one_Si": 1, "O_O_bonds": 0}, "structure_from_the_learned_potentials": {"cell_angstrom": [10.5, 10.5, 31.0], "elements": "O O O O O O Si O O O O Si O Si O O O O O O Si Si O O O Si O O Si Si O O Si O O O Si Si O O O Si O Si O Si O O O O O Si Si Si O O Si Si O Si O Si O Si O O O Si O O O Si O Hf Hf O O Hf O Hf Hf O O Hf O O Hf O O O O O Hf Hf Hf O O O O O O Hf O Hf O O O Hf O Hf O Hf Hf Hf O O Hf O O O O O O Hf O O O O O O O O Hf O O O Hf Hf O O Hf Hf O O Sr Sr O Rb O Sr Rb Rb O O Rb O Rb O O Rb O O Sr Sr Sr", "tags": "011100101001001010101011100101000010110010110100011001110010010011011101122211221122222221111111222122221222111221111121211112221121122121222111111111111111111111111", "positions_angstrom": [[5.513, 0.102, 5.684], [9.62, 0.68, 10.004], [0.015, 6.181, 12.128], [6.29, 7.052, 10.391], [1.048, 9.253, 6.447], [4.401, 6.578, 8.572], [4.299, 3.553, 9.756], [0.268, 1.223, 5.643], [5.57, 0.962, 12.645], [9.171, 1.807, 7.629], [7.974, 6.078, 5.514], [4.363, 2.048, 12.254], [6.774, 4.021, 6.493], [9.333, 6.546, 8.256], [8.124, 0.255, 12.153], [2.059, 8.61, 8.761], [9.678, 8.79, 11.337], [5.366, 3.629, 8.574], [9.22, 6.587, 9.879], [2.837, 3.448, 9.134], [5.119, 7.682, 9.463], [8.251, 4.642, 6.293], [4.552, 4.85, 10.7], [8.053, 6.918, 12.264], [4.544, 3.567, 12.928], [6.03, 10.327, 8.698], [4.247, 4.987, 6.53], [6.385, 0.103, 10.244], [10.263, 1.562, 8.781], [2.48, 8.619, 10.317], [8.074, 7.434, 7.702], [4.642, 2.486, 6.275], [9.298, 1.867, 6.009], [9.106, 3.44, 5.571], [0.276, 0.545, 12.392], [2.879, 0.58, 6.183], [6.556, 10.406, 11.837], [1.534, 5.849, 11.433], [4.71, 0.629, 8.157], [7.489, 8.835, 5.588], [2.896, 1.489, 12.61], [4.408, 0.924, 6.567], [1.771, 7.492, 11.168], [1.9, 0.166, 12.472], [7.22, 0.104, 7.644], [4.33, 5.108, 12.287], [5.75, 8.758, 8.461], [9.016, 5.047, 7.682], [2.831, 7.26, 6.627], [1.505, 4.032, 11.526], [2.18, 10.061, 10.99], [1.318, 0.357, 6.563], [1.547, 7.996, 7.354], [1.456, 3.917, 9.905], [2.891, 5.776, 12.535], [1.346, 5.533, 9.746], [7.268, 7.373, 6.268], [4.265, 6.544, 6.95], [6.264, 8.863, 12.35], [5.257, 3.793, 6.962], [1.049, 0.831, 8.1], [6.489, 7.266, 11.975], [5.643, 7.14, 6.308], [7.098, 10.354, 6.032], [4.618, 2.261, 10.673], [4.096, 8.423, 10.458], [0.276, 7.023, 7.636], [9.592, 10.424, 11.454], [5.536, 6.164, 12.764], [0.208, 3.009, 9.39], [8.124, 0.929, 5.371], [9.445, 7.167, 11.391], [9.009, 7.019, 18.145], [0.42, 1.94, 25.199], [0.421, 7.194, 25.197], [5.673, 3.093, 25.62], [4.049, 10.316, 16.548], [3.933, 5.598, 21.452], [9.174, 8.344, 25.622], [9.172, 9.78, 24.093], [0.157, 0.208, 21.244], [9.019, 9.894, 22.087], [2.166, 8.342, 25.623], [7.42, 7.196, 25.202], [7.42, 0.69, 23.612], [3.92, 0.69, 23.61], [2.171, 4.529, 24.1], [5.671, 8.344, 25.629], [9.171, 5.902, 25.57], [7.382, 8.286, 20.32], [2.606, 7.19, 21.503], [0.415, 5.427, 20.151], [4.847, 0.551, 18.27], [2.325, 9.822, 15.808], [7.792, 3.324, 21.291], [7.463, 5.153, 20.1], [7.424, 3.416, 23.806], [3.921, 5.942, 23.615], [0.424, 5.933, 23.617], [5.256, 7.171, 21.459], [0.422, 3.407, 23.808], [3.92, 7.192, 25.201], [5.668, 0.652, 25.567], [2.17, 9.777, 24.092], [7.87, 4.21, 17.319], [0.421, 8.657, 23.799], [2.174, 5.9, 25.572], [5.672, 4.533, 24.096], [2.324, 10.032, 21.966], [9.28, 5.001, 18.459], [6.141, 7.646, 17.094], [5.67, 9.781, 24.098], [9.174, 4.531, 24.099], [7.491, 8.413, 18.232], [9.125, 7.221, 21.924], [9.162, 4.636, 22.097], [7.398, 10.315, 20.918], [5.692, 4.433, 21.961], [2.169, 3.089, 25.628], [9.29, 3.338, 19.722], [3.921, 3.415, 23.811], [9.309, 0.181, 19.737], [2.238, 4.298, 21.959], [3.881, 8.836, 21.288], [3.916, 9.339, 19.416], [9.17, 0.65, 25.566], [3.922, 8.664, 23.812], [0.42, 0.683, 23.614], [9.363, 2.113, 21.878], [1.244, 1.908, 20.654], [7.42, 5.943, 23.618], [6.823, 1.798, 20.499], [7.324, 6.608, 21.477], [9.171, 3.092, 25.625], [5.669, 5.902, 25.57], [1.96, 8.127, 16.614], [7.421, 1.946, 25.195], [0.475, 7.014, 21.414], [7.42, 8.664, 23.811], [2.169, 0.647, 25.564], [3.92, 1.942, 25.196], [0.257, 3.544, 21.279], [1.003, 0.429, 16.567], [3.881, 5.294, 19.557], [3.57, 1.891, 21.531], [3.936, 7.131, 17.848], [5.567, 9.92, 21.898], [0.103, 2.515, 15.299], [6.017, 1.744, 17.206], [8.259, 1.518, 18.08], [7.905, 3.785, 9.976], [8.154, 6.445, 15.528], [6.584, 10.216, 18.954], [3.983, 2.067, 19.147], [6.435, 10.014, 15.293], [0.548, 8.75, 20.48], [1.7, 5.816, 15.283], [3.814, 4.843, 16.818], [8.477, 9.617, 17.033], [5.781, 3.704, 15.413], [0.243, 4.483, 17.243], [2.187, 9.762, 13.735], [2.305, 3.822, 18.376], [5.678, 3.958, 18.547], [0.114, 9.055, 18.116]]}, "structure_after_r2SCAN": {"cell_angstrom": [10.5, 10.5, 31.0], "elements": "O O O O O O Si O O O O Si O Si O O O O O O Si Si O O O Si O O Si Si O O Si O O O Si Si O O O Si O Si O Si O O O O O Si Si Si O O Si Si O Si O Si O Si O O O Si O O O Si O Hf Hf O O Hf O Hf Hf O O Hf O O Hf O O O O O Hf Hf Hf O O O O O O Hf O Hf O O O Hf O Hf O Hf Hf Hf O O Hf O O O O O O Hf O O O O O O O O Hf O O O Hf Hf O O Hf Hf O O Sr Sr O Rb O Sr Rb Rb O O Rb O Rb O O Rb O O Sr Sr Sr", "tags": "011100101001001010101011100101000010110010110100011001110010010011011101122211221122222221111111222122221222111221111121211112221121122121222111111111111111111111111", "positions_angstrom": [[5.513, 0.102, 5.684], [9.638, 0.665, 9.986], [0.007, 6.158, 12.106], [6.305, 7.065, 10.382], [1.048, 9.253, 6.447], [4.401, 6.578, 8.572], [4.3, 3.552, 9.771], [0.268, 1.223, 5.643], [5.603, 0.979, 12.627], [9.171, 1.807, 7.629], [7.974, 6.078, 5.514], [4.382, 2.053, 12.267], [6.774, 4.021, 6.493], [9.333, 6.546, 8.256], [8.148, 0.281, 12.122], [2.059, 8.61, 8.761], [9.682, 8.793, 11.31], [5.366, 3.629, 8.574], [9.235, 6.604, 9.865], [2.837, 3.448, 9.134], [5.121, 7.681, 9.477], [8.251, 4.642, 6.293], [4.564, 4.851, 10.696], [8.064, 6.904, 12.233], [4.583, 3.574, 12.919], [6.03, 10.327, 8.698], [4.247, 4.987, 6.53], [6.395, 0.107, 10.233], [10.263, 1.562, 8.781], [2.472, 8.627, 10.335], [8.074, 7.434, 7.702], [4.642, 2.486, 6.275], [9.298, 1.867, 6.009], [9.106, 3.44, 5.571], [0.304, 0.532, 12.376], [2.879, 0.58, 6.183], [6.58, 10.419, 11.841], [1.535, 5.844, 11.446], [4.71, 0.629, 8.157], [7.489, 8.835, 5.588], [2.915, 1.493, 12.58], [4.408, 0.924, 6.567], [1.75, 7.493, 11.157], [1.932, 0.153, 12.494], [7.22, 0.104, 7.644], [4.345, 5.105, 12.295], [5.75, 8.758, 8.461], [9.016, 5.047, 7.682], [2.831, 7.26, 6.627], [1.472, 4.031, 11.516], [2.187, 10.074, 10.976], [1.318, 0.357, 6.563], [1.547, 7.996, 7.354], [1.458, 3.922, 9.904], [2.899, 5.768, 12.493], [1.375, 5.535, 9.736], [7.268, 7.373, 6.268], [4.265, 6.544, 6.95], [6.291, 8.875, 12.33], [5.257, 3.793, 6.962], [1.049, 0.831, 8.1], [6.503, 7.281, 11.979], [5.643, 7.14, 6.308], [7.098, 10.354, 6.032], [4.623, 2.261, 10.672], [4.087, 8.412, 10.452], [0.276, 7.023, 7.636], [9.618, 10.424, 11.46], [5.543, 6.178, 12.728], [0.213, 3.013, 9.362], [8.124, 0.929, 5.371], [9.461, 7.175, 11.396], [9.137, 6.851, 18.242], [0.594, 1.752, 25.28], [0.594, 7.007, 25.278], [5.847, 2.905, 25.701], [4.156, 10.176, 16.597], [4.115, 5.413, 21.553], [9.348, 8.157, 25.702], [9.345, 9.592, 24.174], [0.356, -0.001, 21.336], [9.205, 9.716, 22.163], [2.339, 8.155, 25.704], [7.594, 7.008, 25.283], [7.594, 0.503, 23.693], [4.093, 0.503, 23.691], [2.344, 4.341, 24.181], [5.845, 8.156, 25.71], [9.345, 5.714, 25.651], [7.547, 8.116, 20.419], [2.795, 6.998, 21.566], [0.556, 5.247, 20.244], [4.989, 0.344, 18.359], [2.446, 9.691, 15.833], [7.934, 3.139, 21.449], [7.642, 4.989, 20.174], [7.598, 3.229, 23.886], [4.094, 5.754, 23.696], [0.597, 5.746, 23.698], [5.435, 6.988, 21.562], [0.596, 3.22, 23.889], [4.094, 7.005, 25.282], [5.841, 0.465, 25.648], [2.343, 9.59, 24.173], [8.099, 4.016, 17.364], [0.594, 8.47, 23.88], [2.347, 5.712, 25.652], [5.846, 4.345, 24.177], [2.499, 9.852, 22.025], [9.451, 4.841, 18.615], [6.287, 7.519, 17.187], [5.844, 9.593, 24.178], [9.348, 4.343, 24.18], [7.637, 8.27, 18.345], [9.3, 7.05, 22.01], [9.319, 4.463, 22.171], [7.567, 10.12, 21.058], [5.876, 4.218, 22.022], [2.342, 2.902, 25.709], [9.448, 3.158, 19.815], [4.095, 3.228, 23.892], [9.513, -0.036, 19.81], [2.42, 4.117, 22.019], [4.053, 8.645, 21.38], [4.104, 9.14, 19.482], [9.343, 0.462, 25.646], [4.095, 8.476, 23.893], [0.594, 0.496, 23.694], [9.528, 1.931, 21.971], [1.414, 1.727, 20.728], [7.593, 5.755, 23.698], [7.025, 1.619, 20.577], [7.512, 6.428, 21.583], [9.345, 2.904, 25.706], [5.842, 5.714, 25.651], [2.107, 7.978, 16.605], [7.595, 1.759, 25.276], [0.649, 6.816, 21.541], [7.593, 8.476, 23.892], [2.343, 0.46, 25.645], [4.093, 1.755, 25.277], [0.414, 3.34, 21.384], [1.135, 0.277, 16.612], [4.088, 5.105, 19.641], [3.743, 1.712, 21.645], [4.084, 6.957, 17.965], [5.734, 9.744, 21.969], [-0.225, 2.404, 15.769], [6.172, 1.519, 17.262], [8.376, 1.341, 18.303], [7.928, 3.928, 10.355], [8.269, 6.271, 15.725], [6.739, 10.05, 19.054], [4.17, 1.872, 19.231], [6.586, 9.86, 15.441], [0.73, 8.534, 20.568], [1.893, 5.563, 15.45], [3.993, 4.652, 16.887], [8.628, 9.434, 17.099], [5.863, 3.455, 15.531], [0.446, 4.372, 17.394], [2.249, 9.727, 13.714], [2.48, 3.632, 18.552], [5.875, 3.756, 18.697], [0.274, 8.872, 18.222]]}, "run_times": ["melt and quench of 2 cells with the learned potential PET-MAD, 64 runs (165 atoms): 2,137 to 5,387 s each on 4 vCPUs (AMD EPYC, Intel Xeon).", "r²SCAN relaxation, 121 runs (165 atoms): 129 to 1,321 s each on 16 vCPUs (AMD EPYC, Intel Xeon).", "HSE06 single point, 4 runs (165 atoms): 450 to 978 s each on 16 vCPUs (AMD EPYC, Intel Xeon)."]}